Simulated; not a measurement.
{"series": "Ions by the loss of CO from MBr2(CO)2, in the gas", "what_changes": "the central atom, M", "about": "These values are gathered from the members' own records, and the series may have further members that aren't given here. A pair of members is compared in the methods that have both. The methods disagree on it if two put it in opposite orders, each by more than any stated margin, and it's otherwise too close to tell if one is within that margin. Signs are counted likewise. A percentage is null where the mean size is within the margin. Agreement between methods doesn't show that they're right.", "quantities": [{"quantity": "the threshold at 0 K of dissociative ionisation, in eV", "methods_and_checks": ["A threshold is the least energy that an electron has to bring for the parts at rest, with no barrier or resonance calculated, and a negative one means that the step gives out energy. Single points in PySCF, in a triple-zeta basis with diffuse functions (quadruple zeta for CCSD(T)), on ωB97X-D3(BJ) structures, with a shared spin–orbit shift and, unless the value is vertical, zero-point energy. A member may never have been made. Each ion has the lowest form that any start reached. Other isomers weren't searched for, and may lie lower. The check that follows covers only the members that are marked as within it. On 16 measured thresholds of dissociative ionisation (of halomethanes, three hydrides and three carbonyls), ωB97M-V is off by a mean of 0.25 eV (2.1%), which passes the limit of 3% that was set beforehand, as do its trends."], "members": [{"member": "e⁻ + MoBr2(CO)2 → MoBr2(CO)⁺ + CO + 2 e⁻", "ωB97M-V": 9.67, "PBE0-D3(BJ)": 10.0, "r²SCAN-D4": 10.13, "B2GP-PLYP-D3(BJ)": 9.93, "CCSD(T)": 9.79}, {"member": "e⁻ + FeBr2(CO)2 → FeBr2(CO)⁺ + CO + 2 e⁻", "ωB97M-V": 9.94, "PBE0-D3(BJ)": 9.78, "r²SCAN-D4": 9.67, "B2GP-PLYP-D3(BJ)": 9.78, "CCSD(T)": 9.72}, {"member": "e⁻ + RuBr2(CO)2 → RuBr2(CO)⁺ + CO + 2 e⁻", "note": "The methods disagree on the spin of RuBr2(CO)⁺: the doublet is lower in B2GP-PLYP-D3(BJ), by up to 0.06 eV. The relaxed RuBr2(CO)⁺ is taken as the quartet in every method.", "ωB97M-V": 10.54, "PBE0-D3(BJ)": 10.68, "r²SCAN-D4": 10.76, "B2GP-PLYP-D3(BJ)": 10.84, "CCSD(T)": 10.68}, {"member": "e⁻ + PtBr2(CO)2 → PtBr2(CO)⁺ + CO + 2 e⁻", "ωB97M-V": 11.16, "PBE0-D3(BJ)": 11.1, "r²SCAN-D4": 11.02, "B2GP-PLYP-D3(BJ)": 11.13, "CCSD(T)": 11.12}], "agreement": {"margin": 0.05, "all methods": {"on_each_member's_sign": {"agree": 4, "disagree": 0}, "on_each_pair's_order": {"agree": 5, "disagree": 1}}, "PBE0-D3(BJ) against ωB97M-V": {"on_each_member's_sign": {"agree": 4, "disagree": 0}, "on_each_pair's_order": {"agree": 5, "disagree": 1}, "mean_difference": 0.0625, "mean_absolute_difference_as_percent_of_the_mean_size": 1.7, "mean_absolute_difference_in_changes_between_members_as_percent_of_their_mean_size": 32.9}, "r²SCAN-D4 against ωB97M-V": {"on_each_member's_sign": {"agree": 4, "disagree": 0}, "on_each_pair's_order": {"agree": 5, "disagree": 1}, "mean_difference": 0.0675, "mean_absolute_difference_as_percent_of_the_mean_size": 2.6, "mean_absolute_difference_in_changes_between_members_as_percent_of_their_mean_size": 50.3}, "B2GP-PLYP-D3(BJ) against ωB97M-V": {"on_each_member's_sign": {"agree": 4, "disagree": 0}, "on_each_pair's_order": {"agree": 5, "disagree": 1}, "mean_difference": 0.0925, "mean_absolute_difference_as_percent_of_the_mean_size": 1.8, "mean_absolute_difference_in_changes_between_members_as_percent_of_their_mean_size": 32.9}, "CCSD(T) against ωB97M-V": {"on_each_member's_sign": {"agree": 4, "disagree": 0}, "on_each_pair's_order": {"agree": 5, "disagree": 1}, "mean_difference": 0.0, "mean_absolute_difference_as_percent_of_the_mean_size": 1.3, "mean_absolute_difference_in_changes_between_members_as_percent_of_their_mean_size": 24.5}}}, {"quantity": "the threshold at 0 K of dissociative attachment, with the electron on what remains, in eV", "methods_and_checks": ["A threshold is the least energy that an electron has to bring for the parts at rest, with no barrier or resonance calculated, and a negative one means that the step gives out energy. Single points in PySCF, in a triple-zeta basis with diffuse functions (quadruple zeta for CCSD(T)), on ωB97X-D3(BJ) structures, with a shared spin–orbit shift and, unless the value is vertical, zero-point energy. A member may never have been made. Each ion has the lowest form that any start reached. Other isomers weren't searched for, and may lie lower. Thresholds of attachment aren't checked against measurements."], "members": [{"member": "e⁻ + MoBr2(CO)2 → MoBr2(CO)⁻ + CO", "ωB97M-V": -0.93, "PBE0-D3(BJ)": -0.6, "r²SCAN-D4": -0.43, "B2GP-PLYP-D3(BJ)": -0.55, "CCSD(T)": -0.92}, {"member": "e⁻ + FeBr2(CO)2 → FeBr2(CO)⁻ + CO", "note": "In the reference determinant of CCSD(T), FeBr2(CO)⁻ is a mixture of spins (⟨S²⟩ is 4.11, against 3.75 for a pure quartet), which makes CCSD(T) and B2GP-PLYP-D3(BJ) less sure.", "ωB97M-V": -1.94, "PBE0-D3(BJ)": -1.97, "r²SCAN-D4": -2.09, "B2GP-PLYP-D3(BJ)": -2.17, "CCSD(T)": -1.99}, {"member": "e⁻ + RuBr2(CO)2 → RuBr2(CO)⁻ + CO", "ωB97M-V": -1.75, "PBE0-D3(BJ)": -1.34, "r²SCAN-D4": -1.18, "B2GP-PLYP-D3(BJ)": -1.46, "CCSD(T)": -1.67}, {"member": "e⁻ + PtBr2(CO)2 → PtBr2(CO)⁻ + CO", "ωB97M-V": -1.56, "PBE0-D3(BJ)": -1.33, "r²SCAN-D4": -1.29, "B2GP-PLYP-D3(BJ)": -1.38, "CCSD(T)": -1.53}], "agreement": {"margin": 0.05, "all methods": {"on_each_member's_sign": {"agree": 4, "disagree": 0}, "on_each_pair's_order": {"agree": 5, "disagree": 1}}, "PBE0-D3(BJ) against ωB97M-V": {"on_each_member's_sign": {"agree": 4, "disagree": 0}, "on_each_pair's_order": {"agree": 5, "disagree": 0, "too_close_to_tell": 1}, "mean_difference": 0.235, "mean_absolute_difference_as_percent_of_the_mean_size": 16.2, "mean_absolute_difference_in_changes_between_members_as_percent_of_their_mean_size": 44.1}, "r²SCAN-D4 against ωB97M-V": {"on_each_member's_sign": {"agree": 4, "disagree": 0}, "on_each_pair's_order": {"agree": 5, "disagree": 1}, "mean_difference": 0.298, "mean_absolute_difference_as_percent_of_the_mean_size": 24.1, "mean_absolute_difference_in_changes_between_members_as_percent_of_their_mean_size": 74.2}, "B2GP-PLYP-D3(BJ) against ωB97M-V": {"on_each_member's_sign": {"agree": 4, "disagree": 0}, "on_each_pair's_order": {"agree": 6, "disagree": 0}, "mean_difference": 0.155, "mean_absolute_difference_as_percent_of_the_mean_size": 17.5, "mean_absolute_difference_in_changes_between_members_as_percent_of_their_mean_size": 60.2}, "CCSD(T) against ωB97M-V": {"on_each_member's_sign": {"agree": 4, "disagree": 0}, "on_each_pair's_order": {"agree": 6, "disagree": 0}, "mean_difference": 0.0175, "mean_absolute_difference_as_percent_of_the_mean_size": 2.8, "mean_absolute_difference_in_changes_between_members_as_percent_of_their_mean_size": 12.7}}}]}